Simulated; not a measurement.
{"material": "amorphous Ta₀.₉Si₀.₁O₂.₄₅ on SiGe", "family": "amorphous insulators on silicon, germanium and other cubic channels", "design": {"channel": "SiGe", "host": "Ta", "guest": "Si", "share": 0.1, "nitrogen": 0}, "what": "one periodic stack of amorphous Ta₀.₉Si₀.₁O₂.₄₅ and SiGe(001), with two interfaces", "formula": "Ta30Ge44O97Si47", "method": "A stack is periodic, with two abrupt interfaces on SiGe(001), and has no native oxide, interlayer, hydrogen or fixed charge. The insulator has just enough extra anions to take the electrons of the faces' cut bonds. The channel is an unstrained, ordered cell of eight atoms, and not a random alloy. The insulator was melted and quenched between the faces by the learned potential PET-MAD, with every mass set to 25 u, under restraints that keep the channel whole, its back bonds free of anions, the anions apart and the film unpolarised. Then r²SCAN relaxed it for up to about eight steps at one k-point, with the channel's inner planes held, and lined up the two sides by the potentials at their atoms. The insulator's edges are medians over 6 cells of the glass alone, which PET-MAD quenched and r²SCAN relaxed. They are from PBE0 with 1/ε∞ of exact exchange, in one snapshot of PET-MAD's zero-point and 300 K vibrations. The channel's edges are HSE06's at r²SCAN's lattice, with the valence edge raised as spin–orbit coupling raises r²SCAN's. The code is our DFT code, but for the channel's lattice and spin–orbit shift and the glass's ε∞, which are VASP's.", "check_against_measurements": {"summary": "This method failed its check, against internal photoemission from one group on 12 channels and photoemission from seven groups on silicon. Between channels, a change in the insulator's conduction edge over the channel's valence edge was 0.68 eV off (root mean square), where 0.5 was allowed and predicting no change gives 0.70. A change of insulator was 0.69 eV off for electrons, against 0.64, and 0.87 for holes, against 0.92. Without silica, both were about twice as far off as predicting no change. Against internal photoemission, the conduction edges of insulators other than silica lay 0.5 eV too low on silicon, on average, and 0.5 eV too high on germanium. Barriers for holes were 0.7 eV too high on average, and Al₂O₃'s and HfO₂'s on silicon 0.9 to 2.3 eV too high. Nine of the alloy channels weren't compared, SiGe among them. The channel's gap, which the barrier for electrons subtracts, is unchecked, as are the density, the permittivity and the bonds.", "properties": {}}, "caveats": ["The potential feels no long-range field, and it sets where the ions near the interface end up, and so the interface's dipole. Melting eight pairs again in r²SCAN moved their mean barriers by up to 0.7 eV, and the standard errors leave that out.", "A stack has a gap if r²SCAN gives it over 0.3 eV at its one k-point. The others are averaged in, and the mean is unsound if they are the majority.", "By our own rule, a cell is partly crystallised if its cations' strongest Bragg peak is over half a perfect crystal's. Glassy ones have 0.15 to 0.4 of it, and some lie between.", "The hybrid's gaps of these glasses can miss those of real films by about 2 eV either way. Silica's is 9.9 eV against a measured 8.9 (Afanas'ev and Stesmans, 2000)."], "this_stack": {"electron_barrier_ev": 0.683, "hole_barrier_ev": 4.224, "r2scan_gap_at_one_k_point_ev": 0.753}, "mean_of_all_stacks": {"electron_barrier_ev": 1.037, "hole_barrier_ev": 3.871, "percent_with_a_gap": 90.0}, "partly_crystallised": false, "strongest_bragg_peak_of_the_cations": 0.242, "mean_atom_of_the_channel_faces": {"bonds_to_insulator_anions": 2.125, "bonds_to_insulator_cations": 0.0, "bonds_along_the_face": 0.0, "share_with_under_four_bonds": 0.0}, "largest_force_left_ev_angstrom": 0.129, "quench_ps": 13.8, "structure_from_learned_potential": {"lattice_angstrom": [[11.106, 0.0, 0.0], [0.0, 11.106, 0.0], [0.0, 0.0, 34.464]], "sites_fractional": [["Si", 0.9875, 0.9774, 0.4021], ["Ge", 0.2593, 0.2872, 0.4023], ["Si", 0.0075, 0.5047, 0.3959], ["Ge", 0.2218, 0.7018, 0.4065], ["Si", 0.4965, 0.0033, 0.4068], ["Ge", 0.806, 0.2967, 0.4014], ["Si", 0.4977, 0.4517, 0.4176], ["Ge", 0.7795, 0.775, 0.3997], ["Si", 0.1252, 0.3823, 0.3569], ["Ge", 0.3801, 0.131, 0.3656], ["Si", 0.1261, 0.8651, 0.3651], ["Ge", 0.3933, 0.6088, 0.3668], ["Si", 0.6275, 0.3824, 0.3659], ["Ge", 0.8913, 0.1282, 0.3631], ["Si", 0.6191, 0.8811, 0.365], ["Ge", 0.8834, 0.6313, 0.3589], ["Si", 0.0066, 0.2498, 0.3207], ["Ge", 0.2483, 0.0014, 0.3253], ["Si", 0.0084, 0.7539, 0.3208], ["Ge", 0.2565, 0.5093, 0.3215], ["Si", 0.5078, 0.2524, 0.3242], ["Ge", 0.7472, 0.0063, 0.3243], ["Si", 0.5014, 0.7503, 0.3245], ["Ge", 0.7457, 0.5053, 0.3228], ["Si", 0.1223, 0.125, 0.282], ["Ge", 0.3778, 0.375, 0.282], ["Si", 0.1223, 0.625, 0.282], ["Ge", 0.3778, 0.875, 0.282], ["Si", 0.6223, 0.125, 0.282], ["Ge", 0.8778, 0.375, 0.282], ["Si", 0.6223, 0.625, 0.282], ["Ge", 0.8778, 0.875, 0.282], ["Si", 0.0027, 0.0, 0.2417], ["Ge", 0.2472, 0.25, 0.2417], ["Si", 0.0027, 0.5, 0.2417], ["Ge", 0.2472, 0.75, 0.2417], ["Si", 0.5027, 0.0, 0.2417], ["Ge", 0.7472, 0.25, 0.2417], ["Si", 0.5027, 0.5, 0.2417], ["Ge", 0.7472, 0.75, 0.2417], ["Si", 0.1223, 0.375, 0.2014], ["Ge", 0.3778, 0.125, 0.2014], ["Si", 0.1223, 0.875, 0.2014], ["Ge", 0.3778, 0.625, 0.2014], ["Si", 0.6223, 0.375, 0.2014], ["Ge", 0.8778, 0.125, 0.2014], ["Si", 0.6223, 0.875, 0.2014], ["Ge", 0.8778, 0.625, 0.2014], ["Si", 0.0027, 0.25, 0.1611], ["Ge", 0.2472, 0.0, 0.1611], ["Si", 0.0027, 0.75, 0.1611], ["Ge", 0.2472, 0.5, 0.1611], ["Si", 0.5027, 0.25, 0.1611], ["Ge", 0.7472, 0.0, 0.1611], ["Si", 0.5027, 0.75, 0.1611], ["Ge", 0.7472, 0.5, 0.1611], ["Si", 0.1223, 0.125, 0.1208], ["Ge", 0.3778, 0.375, 0.1208], ["Si", 0.1223, 0.625, 0.1208], ["Ge", 0.3778, 0.875, 0.1208], ["Si", 0.6223, 0.125, 0.1208], ["Ge", 0.8778, 0.375, 0.1208], ["Si", 0.6223, 0.625, 0.1208], ["Ge", 0.8778, 0.875, 0.1208], ["Si", 0.0022, 0.0035, 0.0796], ["Ge", 0.2498, 0.2488, 0.08], ["Si", 0.0028, 0.5007, 0.08], ["Ge", 0.2429, 0.7527, 0.0803], ["Si", 0.5046, 0.0026, 0.0806], ["Ge", 0.75, 0.2487, 0.0777], ["Si", 0.4994, 0.5051, 0.0819], ["Ge", 0.7541, 0.7396, 0.0794], ["Si", 0.1191, 0.3722, 0.0408], ["Ge", 0.389, 0.134, 0.0391], ["Si", 0.124, 0.8812, 0.0388], ["Ge", 0.3753, 0.6292, 0.0422], ["Si", 0.6188, 0.3859, 0.0419], ["Ge", 0.8854, 0.1243, 0.036], ["Si", 0.6209, 0.8667, 0.044], ["Ge", 0.8932, 0.624, 0.0351], ["Si", 0.0416, 0.2274, 0.9965], ["Ge", 0.2666, 0.9993, 0.0003], ["Si", 0.9897, 0.7852, 0.9948], ["Ge", 0.2512, 0.4985, 0.0016], ["Si", 0.4724, 0.298, 0.0015], ["Ge", 0.7567, 0.9685, 0.0008], ["Si", 0.4718, 0.7741, 0.0037], ["Ge", 0.7517, 0.4915, 0.9971], ["O", 0.5497, 0.3537, 0.4518], ["O", 0.2455, 0.6409, 0.8083], ["Si", 0.2031, 0.6197, 0.6936], ["Ta", 0.1003, 0.209, 0.5798], ["O", 0.4513, 0.1691, 0.497], ["O", 0.5215, 0.1181, 0.5697], ["Ta", 0.7137, 0.5264, 0.8582], ["O", 0.9215, 0.7879, 0.7937], ["O", 0.711, 0.6094, 0.9651], ["O", 0.0333, 0.7351, 0.9523], ["O", 0.9181, 0.8086, 0.6975], ["O", 0.8983, 0.7178, 0.6177], ["Si", 0.7741, 0.4639, 0.7078], ["Ta", 0.2126, 0.12, 0.9184], ["O", 0.7532, 0.6997, 0.4444], ["O", 0.2901, 0.1012, 0.8705], ["O", 0.7119, 0.6407, 0.5235], ["O", 0.028, 0.0512, 0.5853], ["O", 0.3908, 0.92, 0.5255], ["O", 0.6679, 0.6288, 0.8106], ["Ta", 0.9591, 0.6765, 0.9048], ["O", 0.624, 0.6213, 0.8903], ["O", 0.4564, 0.7699, 0.7789], ["O", 0.4784, 0.2404, 0.7821], ["Ta", 0.6512, 0.7413, 0.9337], ["O", 0.6804, 0.1048, 0.9792], ["Ta", 0.0483, 0.4061, 0.7561], ["O", 0.5466, 0.5712, 0.4401], ["O", 0.8066, 0.9879, 0.8763], ["O", 0.1651, 0.3058, 0.6219], ["O", 0.5787, 0.8611, 0.8935], ["O", 0.1143, 0.7335, 0.7561], ["Ta", 0.6345, 0.9882, 0.8666], ["Ta", 0.3077, 0.481, 0.8203], ["O", 0.8814, 0.8891, 0.4172], ["O", 0.2569, 0.5096, 0.6657], ["O", 0.0828, 0.2501, 0.528], ["O", 0.8664, 0.5864, 0.8592], ["Ta", 0.3825, 0.0861, 0.5368], ["O", 0.9446, 0.2845, 0.5963], ["O", 0.9616, 0.5163, 0.9238], ["Ta", 0.3797, 0.167, 0.8244], ["O", 0.9796, 0.2818, 0.8742], ["O", 0.9831, 0.2563, 0.775], ["O", 0.2719, 0.9343, 0.751], ["O", 0.7478, 0.3919, 0.8929], ["Ta", 0.0607, 0.6894, 0.8077], ["O", 0.3073, 0.6852, 0.7177], ["O", 0.7969, 0.1712, 0.8324], ["O", 0.8197, 0.7587, 0.9101], ["O", 0.009, 0.306, 0.9582], ["O", 0.0114, 0.5366, 0.7931], ["O", 0.6572, 0.3992, 0.8214], ["O", 0.7573, 0.0675, 0.5697], ["O", 0.7684, 0.2404, 0.449], ["O", 0.9171, 0.4082, 0.418], ["O", 0.1786, 0.8579, 0.8129], ["Ta", 0.8357, 0.1718, 0.7811], ["O", 0.2289, 0.064, 0.5012], ["O", 0.3529, 0.3204, 0.8435], ["O", 0.7235, 0.7957, 0.7447], ["O", 0.2959, 0.009, 0.9477], ["O", 0.9511, 0.0578, 0.5073], ["O", 0.6671, 0.895, 0.8182], ["O", 0.7771, 0.3595, 0.9647], ["O", 0.5047, 0.0569, 0.8352], ["O", 0.575, 0.8353, 0.4692], ["O", 0.9002, 0.8971, 0.988], ["Ta", 0.6238, 0.7689, 0.7874], ["O", 0.2286, 0.5341, 0.9501], ["O", 0.6724, 0.2268, 0.5226], ["O", 0.0982, 0.5341, 0.7143], ["Ta", 0.1037, 0.1429, 0.4806], ["O", 0.8703, 0.8338, 0.55], ["O", 0.3584, 0.3823, 0.993], ["O", 0.369, 0.8727, 0.0025], ["O", 0.6893, 0.8792, 0.9616], ["O", 0.2595, 0.2861, 0.9204], ["O", 0.6462, 0.4626, 0.731], ["O", 0.7705, 0.3716, 0.6697], ["O", 0.7858, 0.521, 0.5921], ["O", 0.5294, 0.2862, 0.958], ["O", 0.06, 0.06, 0.9029], ["O", 0.6937, 0.2781, 0.5973], ["O", 0.4017, 0.932, 0.4343], ["Ta", 0.2847, 0.7777, 0.7652], ["O", 0.582, 0.09, 0.4339], ["Ta", 0.7766, 0.6939, 0.5734], ["O", 0.3866, 0.5207, 0.8738], ["O", 0.0536, 0.0439, 0.4385], ["Ta", 0.1218, 0.4044, 0.6641], ["Ta", 0.8863, 0.8707, 0.7475], ["O", 0.4456, 0.4827, 0.7879], ["Ta", 0.9449, 0.6707, 0.6655], ["O", 0.1019, 0.3089, 0.7073], ["Si", 0.6559, 0.1755, 0.566], ["Ta", 0.1361, 0.0023, 0.789], ["Ta", 0.6217, 0.674, 0.478], ["Ta", 0.9255, 0.1095, 0.8721], ["O", 0.6532, 0.7607, 0.5939], ["O", 0.6111, 0.1294, 0.8992], ["O", 0.8073, 0.5932, 0.6879], ["O", 0.7139, 0.2571, 0.7595], ["Ta", 0.8192, 0.3793, 0.6173], ["O", 0.8392, 0.1801, 0.9194], ["O", 0.1442, 0.1379, 0.9785], ["O", 0.0112, 0.0576, 0.8237], ["O", 0.3574, 0.4064, 0.4179], ["O", 0.1803, 0.2518, 0.4477], ["O", 0.201, 0.4047, 0.783], ["O", 0.9793, 0.4811, 0.6452], ["Ta", 0.3991, 0.8226, 0.4794], ["Ta", 0.2686, 0.4494, 0.9045], ["O", 0.1014, 0.5938, 0.419], ["O", 0.1651, 0.4704, 0.8643], ["Ta", 0.58, 0.3744, 0.7757], ["O", 0.4555, 0.6791, 0.5013], ["O", 0.2629, 0.151, 0.5713], ["Ta", 0.9002, 0.9969, 0.5531], ["O", 0.1172, 0.7004, 0.6656], ["O", 0.5006, 0.7229, 0.9607], ["O", 0.0594, 0.7235, 0.8634], ["O", 0.2465, 0.1315, 0.7926], ["O", 0.8873, 0.4307, 0.7346], ["Ta", 0.677, 0.2157, 0.9409], ["O", 0.03, 0.9749, 0.748], ["Ta", 0.9058, 0.3569, 0.9172], ["O", 0.2629, 0.7522, 0.455], ["O", 0.8076, 0.0206, 0.7571], ["Ta", 0.6136, 0.2148, 0.4702]]}, "structure_after_r2scan": {"lattice_angstrom": [[11.106, 0.0, 0.0], [0.0, 11.106, 0.0], [0.0, 0.0, 34.464]], "sites_fractional": [["Si", 0.9792, 0.972, 0.4005], ["Ge", 0.2529, 0.282, 0.4021], ["Si", 0.0025, 0.5001, 0.395], ["Ge", 0.2138, 0.6966, 0.4048], ["Si", 0.4915, 0.99, 0.406], ["Ge", 0.8013, 0.2939, 0.4005], ["Si", 0.4886, 0.4406, 0.4132], ["Ge", 0.7732, 0.7706, 0.3986], ["Si", 0.1217, 0.3768, 0.3568], ["Ge", 0.3786, 0.128, 0.3668], ["Si", 0.1218, 0.8613, 0.3652], ["Ge", 0.3894, 0.6069, 0.3683], ["Si", 0.6268, 0.3769, 0.3646], ["Ge", 0.8868, 0.1266, 0.3627], ["Si", 0.6142, 0.8731, 0.3639], ["Ge", 0.8799, 0.6293, 0.3584], ["Si", 0.0035, 0.2471, 0.3201], ["Ge", 0.2465, 0.9987, 0.3254], ["Si", 0.0055, 0.7517, 0.3203], ["Ge", 0.2542, 0.5057, 0.3218], ["Si", 0.5052, 0.2491, 0.3238], ["Ge", 0.7437, 0.0022, 0.324], ["Si", 0.496, 0.7451, 0.3238], ["Ge", 0.7437, 0.5024, 0.322], ["Si", 0.1223, 0.125, 0.282], ["Ge", 0.3778, 0.375, 0.282], ["Si", 0.1223, 0.625, 0.282], ["Ge", 0.3778, 0.875, 0.282], ["Si", 0.6223, 0.125, 0.282], ["Ge", 0.8778, 0.375, 0.282], ["Si", 0.6223, 0.625, 0.282], ["Ge", 0.8778, 0.875, 0.282], ["Si", 0.0027, 0.0, 0.2417], ["Ge", 0.2472, 0.25, 0.2417], ["Si", 0.0027, 0.5, 0.2417], ["Ge", 0.2472, 0.75, 0.2417], ["Si", 0.5027, 0.0, 0.2417], ["Ge", 0.7472, 0.25, 0.2417], ["Si", 0.5027, 0.5, 0.2417], ["Ge", 0.7472, 0.75, 0.2417], ["Si", 0.1223, 0.375, 0.2014], ["Ge", 0.3778, 0.125, 0.2014], ["Si", 0.1223, 0.875, 0.2014], ["Ge", 0.3778, 0.625, 0.2014], ["Si", 0.6223, 0.375, 0.2014], ["Ge", 0.8778, 0.125, 0.2014], ["Si", 0.6223, 0.875, 0.2014], ["Ge", 0.8778, 0.625, 0.2014], ["Si", 0.0027, 0.25, 0.1611], ["Ge", 0.2472, 0.0, 0.1611], ["Si", 0.0027, 0.75, 0.1611], ["Ge", 0.2472, 0.5, 0.1611], ["Si", 0.5027, 0.25, 0.1611], ["Ge", 0.7472, 0.0, 0.1611], ["Si", 0.5027, 0.75, 0.1611], ["Ge", 0.7472, 0.5, 0.1611], ["Si", 0.1223, 0.125, 0.1208], ["Ge", 0.3778, 0.375, 0.1208], ["Si", 0.1223, 0.625, 0.1208], ["Ge", 0.3778, 0.875, 0.1208], ["Si", 0.6223, 0.125, 0.1208], ["Ge", 0.8778, 0.375, 0.1208], ["Si", 0.6223, 0.625, 0.1208], ["Ge", 0.8778, 0.875, 0.1208], ["Si", 0.0032, 0.0025, 0.0798], ["Ge", 0.2504, 0.2484, 0.0803], ["Si", 0.0033, 0.4988, 0.0803], ["Ge", 0.2455, 0.7507, 0.0812], ["Si", 0.5052, 0.0004, 0.0808], ["Ge", 0.7507, 0.2474, 0.0782], ["Si", 0.4994, 0.5034, 0.0817], ["Ge", 0.7547, 0.7366, 0.08], ["Si", 0.1182, 0.3701, 0.041], ["Ge", 0.3871, 0.1305, 0.039], ["Si", 0.1245, 0.8762, 0.0401], ["Ge", 0.3725, 0.6245, 0.0416], ["Si", 0.6163, 0.38, 0.0416], ["Ge", 0.8819, 0.1205, 0.036], ["Si", 0.6203, 0.8612, 0.0448], ["Ge", 0.8898, 0.6162, 0.0351], ["Si", 0.0321, 0.2303, 0.9983], ["Ge", 0.2701, 0.9882, 0.0019], ["Si", 0.9907, 0.7763, 0.9985], ["Ge", 0.2484, 0.4935, 0.001], ["Si", 0.4686, 0.2935, 0.0021], ["Ge", 0.7592, 0.9597, 0.0036], ["Si", 0.4745, 0.7673, 0.0049], ["Ge", 0.746, 0.4857, 0.9964], ["O", 0.5302, 0.3188, 0.4417], ["O", 0.2104, 0.6304, 0.8078], ["Si", 0.1803, 0.6064, 0.6944], ["Ta", 0.0909, 0.1934, 0.5789], ["O", 0.4406, 0.157, 0.4949], ["O", 0.5087, 0.1038, 0.5679], ["Ta", 0.72, 0.5381, 0.8526], ["O", 0.8892, 0.784, 0.8], ["O", 0.7147, 0.6017, 0.963], ["O", 0.0415, 0.7288, 0.956], ["O", 0.909, 0.7917, 0.6998], ["O", 0.8811, 0.7053, 0.6192], ["Si", 0.7563, 0.447, 0.7062], ["Ta", 0.1939, 0.115, 0.9222], ["O", 0.7483, 0.6905, 0.4427], ["O", 0.2678, 0.099, 0.8719], ["O", 0.7079, 0.6316, 0.5217], ["O", 0.0154, 0.039, 0.5846], ["O", 0.3848, 0.9098, 0.5228], ["O", 0.6558, 0.6319, 0.8065], ["Ta", 0.9694, 0.677, 0.9085], ["O", 0.6325, 0.6222, 0.8874], ["O", 0.4332, 0.7699, 0.7771], ["O", 0.4624, 0.2405, 0.7866], ["Ta", 0.653, 0.7373, 0.9342], ["O", 0.672, 0.0963, 0.9829], ["Ta", 0.0299, 0.3916, 0.7556], ["O", 0.5506, 0.538, 0.4431], ["O", 0.796, 0.978, 0.8776], ["O", 0.151, 0.2901, 0.622], ["O", 0.5731, 0.8533, 0.8947], ["O", 0.07, 0.7409, 0.7633], ["Ta", 0.6252, 0.9815, 0.8676], ["Ta", 0.2895, 0.4791, 0.8196], ["O", 0.8715, 0.8871, 0.4165], ["O", 0.2394, 0.4961, 0.6681], ["O", 0.068, 0.2397, 0.5281], ["O", 0.8755, 0.6061, 0.8502], ["Ta", 0.3709, 0.0744, 0.534], ["O", 0.9313, 0.2709, 0.597], ["O", 0.9579, 0.5135, 0.9202], ["Ta", 0.3621, 0.163, 0.8288], ["O", 0.9785, 0.2668, 0.876], ["O", 0.9677, 0.2428, 0.7762], ["O", 0.2409, 0.921, 0.7477], ["O", 0.7644, 0.4064, 0.8849], ["Ta", 0.018, 0.67, 0.8131], ["O", 0.2728, 0.671, 0.7227], ["O", 0.7868, 0.1574, 0.833], ["O", 0.8257, 0.7499, 0.9117], ["O", 0.9926, 0.3112, 0.9609], ["O", 0.984, 0.5192, 0.7908], ["O", 0.6439, 0.4069, 0.8208], ["O", 0.7445, 0.0533, 0.5682], ["O", 0.7613, 0.2358, 0.4479], ["O", 0.9102, 0.4062, 0.4176], ["O", 0.1894, 0.8652, 0.8155], ["Ta", 0.8187, 0.1592, 0.7812], ["O", 0.2153, 0.0567, 0.4999], ["O", 0.3308, 0.3196, 0.8469], ["O", 0.7124, 0.7969, 0.7444], ["O", 0.2867, 0.0064, 0.9488], ["O", 0.9382, 0.0458, 0.5062], ["O", 0.6429, 0.8936, 0.8175], ["O", 0.7616, 0.3564, 0.9602], ["O", 0.49, 0.0579, 0.839], ["O", 0.5616, 0.8134, 0.4602], ["O", 0.9001, 0.8851, 0.99], ["Ta", 0.605, 0.772, 0.7843], ["O", 0.2273, 0.5262, 0.9488], ["O", 0.6603, 0.2114, 0.5198], ["O", 0.0701, 0.5274, 0.7143], ["Ta", 0.0911, 0.1371, 0.4791], ["O", 0.863, 0.8194, 0.5503], ["O", 0.3572, 0.3797, 0.9931], ["O", 0.3769, 0.8697, 0.9993], ["O", 0.6937, 0.8734, 0.9615], ["O", 0.2438, 0.2797, 0.9219], ["O", 0.6282, 0.4471, 0.7294], ["O", 0.7511, 0.3589, 0.6673], ["O", 0.779, 0.5063, 0.5894], ["O", 0.5196, 0.2767, 0.9578], ["O", 0.0436, 0.045, 0.9066], ["O", 0.6778, 0.2648, 0.5944], ["O", 0.3883, 0.9253, 0.4321], ["Ta", 0.2594, 0.7718, 0.7685], ["O", 0.5849, 0.061, 0.4356], ["Ta", 0.7672, 0.6803, 0.5721], ["O", 0.3707, 0.524, 0.8699], ["O", 0.0438, 0.0373, 0.4376], ["Ta", 0.1067, 0.3901, 0.6631], ["Ta", 0.8869, 0.8569, 0.7504], ["O", 0.4259, 0.4795, 0.7871], ["Ta", 0.9293, 0.6564, 0.6666], ["O", 0.0865, 0.2987, 0.7071], ["Si", 0.6426, 0.1602, 0.5631], ["Ta", 0.1305, 0.9991, 0.7899], ["Ta", 0.6161, 0.6566, 0.4756], ["Ta", 0.9187, 0.0984, 0.8731], ["O", 0.641, 0.7429, 0.5921], ["O", 0.6017, 0.1162, 0.9021], ["O", 0.7914, 0.5789, 0.6887], ["O", 0.6925, 0.245, 0.7623], ["Ta", 0.8027, 0.3633, 0.6149], ["O", 0.8253, 0.1793, 0.9182], ["O", 0.129, 0.1381, 0.9787], ["O", 0.0067, 0.0475, 0.8268], ["O", 0.3442, 0.4075, 0.4167], ["O", 0.1699, 0.2473, 0.4477], ["O", 0.1811, 0.395, 0.7831], ["O", 0.9656, 0.469, 0.6455], ["Ta", 0.3927, 0.8112, 0.4766], ["Ta", 0.2616, 0.4404, 0.9029], ["O", 0.0958, 0.5885, 0.4186], ["O", 0.1489, 0.4652, 0.8657], ["Ta", 0.564, 0.3698, 0.7764], ["O", 0.4538, 0.6708, 0.5003], ["O", 0.2511, 0.1382, 0.5701], ["Ta", 0.8887, 0.9837, 0.5518], ["O", 0.1023, 0.6873, 0.6646], ["O", 0.5069, 0.7122, 0.9625], ["O", 0.0631, 0.7228, 0.8651], ["O", 0.2425, 0.1257, 0.7916], ["O", 0.8673, 0.4062, 0.7329], ["Ta", 0.6669, 0.2017, 0.9439], ["O", 0.0143, 0.9756, 0.7505], ["Ta", 0.8977, 0.3516, 0.9164], ["O", 0.2552, 0.7411, 0.4541], ["O", 0.7978, 0.0067, 0.7586], ["Ta", 0.6062, 0.1981, 0.4666]]}, "definitions": "The barrier for holes is the channel's valence edge less the insulator's, and that for electrons is the insulator's conduction edge less the channel's. By our own rule, the glass's valence edge passes over one filled level for every 20 anions, which in oxides usually puts it 0.2 to 0.7 eV under the highest, and with nitrogen can put it further. Its conduction edge passes over up to as many empty levels that are spread over fewer than ten atoms.", "run_times": ["r²SCAN and HSE06 on the channel's crystal in our DFT code (8 atoms): 40 s on 16 vCPUs (AMD EPYC).", "melt, quench and vibrations of the glass with PET-MAD, 6 runs (100 atoms): 1,555 to 1,980 s each on 4 vCPUs (AMD EPYC).", "r²SCAN relaxation of the glass in our DFT code, 6 runs (100 atoms): 198 to 371 s each on 16 vCPUs (AMD EPYC, Intel Xeon).", "levels of the glass in our DFT code, once with HSE06 and twice with dielectric-dependent PBE0, 6 runs (100 atoms): 230 to 503 s each on 16 vCPUs (AMD EPYC, Intel Xeon).", "melt and quench of the insulator on the channel with PET-MAD, 10 runs (218 atoms): 597 to 1,626 s each on 16 vCPUs (AMD EPYC, Intel Xeon).", "r²SCAN relaxation of the stack in our DFT code, 10 runs (218 atoms): 167 to 745 s each on 16 vCPUs (AMD EPYC, Intel Xeon)."]}